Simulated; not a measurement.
{"material": "amorphous SiO₂/largely crystalline HfO₂ with an oxide layer of 75% Pa and 25% In", "family": "dipole layers between amorphous silica and largely crystalline hafnia", "design": {"dopant": "In", "codopant": "Pa", "share": 75}, "added_cations_1e14_per_cm2": {"In": 1.81, "Pa": 5.44}, "method": "Learned potentials made this structure. NEP89 quenched the two films, and PET-MAD relaxed them, and then, with every mass set to 25 u, melted the middle of the stack at 5000 K, held it at 3200 K for 4.5 ps, cooled it to 1400 K in 9 ps and then to 100 K, and relaxed it. r²SCAN at 500 eV (PAW, Γ point, dipole correction) then relaxed it for up to 12 steps, towards 0.12 eV/Å. Atoms tagged 0 stayed where the potentials put them, and those tagged 2 moved as one body. The undoped stacks' and crystalline oxides' values were calculated beforehand in the DFT code, with the same PAW files. A threshold shift is the vacuum step of a blank, which is the same stack with a layer of HfO₂, less this stack's.", "check_against_measurements": "This method missed its check: for six elements, differences between mean shifts were 0.32 V off, where 0.25 was allowed and predicting no change gives 0.44. That supports a large change's direction, and not its size. The other quantities are unchecked. No measured shift was compared for In. No measured shift was compared for Pa.", "limits": "There is no silicon channel, gate metal or fixed charge, and the layer was put at the interface by hand. The potentials have no explicit long-range electrostatics. PET-MAD's energies favour large dipoles more than r²SCAN's do, so it probably exaggerates differences between layers. The slab's free faces can set its gap. The melt's height is fixed by an assumed volume for each oxide, which the added thickness mostly repeats.", "note": "This is one small glass. Its step scatters from glass to glass by 0.6 to 1.2 V, depending on the layer, so only the mean of many is a prediction. A state's shares are as the DFT code divides it among the atoms, and another division would give other shares.", "zero_of_the_shifts": "The blank only adds HfO₂ to HfO₂, which should shift nothing, yet its vacuum step lies 0.26 ± 0.05 V from that of the stack with no layer, for an unknown cause. So the zero of these shifts is unsure by about that much, and those from the blank were mostly more negative than the measured ones. This layer's mean shift is negative from the blank and positive from the stack with no layer, so the calculation doesn't show which way it moves a threshold.", "threshold_shift_of_all_cells_V": {"mean": -0.176, "standard_error": 0.06, "cells": 127, "mean_from_the_stack_with_no_layer": 0.085}, "r2SCAN": {"vacuum_step_hafnia_less_silica_eV": -0.645, "slab_gap_eV": 1.972, "highest_filled_state_shares": {"O": 0.95, "Si": 0.0, "Hf": 0.05, "Pa": 0.0, "In": 0.0}, "lowest_empty_state_shares": {"O": 0.09, "Si": 0.0, "Hf": 0.0, "Pa": 0.9, "In": 0.0}, "threshold_shift_V": -0.371, "largest_force_left_eV_per_angstrom": 0.256, "dopants": {"In": {"effective_coordination_number": 5.07, "oxygen_bond_angstrom": 2.147, "share_of_its_oxygens_on_Si": 0.45, "share_of_its_oxygens_on_Hf": 0.55}, "Pa": {"effective_coordination_number": 5.82, "oxygen_bond_angstrom": 2.209, "share_of_its_oxygens_on_Si": 0.22, "share_of_its_oxygens_on_Hf": 0.69}}, "Si_O_Si_bridges": 41, "oxygens_on_one_Si": 14, "O_O_bonds": 0}, "structure_from_the_learned_potentials": {"cell_angstrom": [10.5, 10.5, 30.0], "elements": "O Si O O O Si Si Si Si O O Si O O O O Si O O O O O O Si O Si O O O O O Si O O O O Si O O Si O O Si O Si Si O O O Si Si Si Si O Si Si O Si O O O Si Si O O O O O O O O O O Hf O O O Hf Hf Hf O O O Hf O O O O Hf Hf Hf Hf O Hf Hf O O O O O Hf Hf O O O Hf Hf Hf O O O O O O O Hf O O O O O O O Hf O O Hf Hf Hf O O Hf O O O O Hf O O O O O O Hf Pa O O O Pa O O O O Pa O O Pa O In O O Pa O Pa O In O O O O", "tags": "10011101111111000001100011010111011110101011100001010001110100000111000122221112212121111111212211222121222122221112111221121212211122112211221211111111111111111111111111", "positions_angstrom": [[4.715, 9.392, 12.45], [4.524, 10.298, 6.016], [1.972, 4.996, 6.562], [3.155, 10.352, 10.005], [1.841, 3.416, 10.627], [4.159, 3.254, 12.511], [3.104, 3.962, 7.132], [10.073, 6.299, 12.208], [5.894, 9.44, 11.39], [1.02, 8.799, 10.105], [6.974, 8.285, 11.85], [2.664, 5.855, 12.573], [5.524, 3.239, 13.327], [7.368, 2.275, 9.658], [4.598, 0.019, 7.654], [3.506, 0.895, 5.352], [0.924, 6.164, 7.027], [7.426, 4.479, 6.409], [9.435, 8.549, 8.726], [8.058, 4.394, 15.597], [6.624, 0.402, 11.43], [1.912, 10.171, 6.957], [0.801, 6.593, 8.596], [9.848, 1.529, 6.36], [1.103, 6.269, 12.701], [7.57, 7.663, 13.204], [3.828, 8.836, 5.792], [8.757, 2.024, 11.785], [4.62, 3.964, 6.465], [8.835, 2.356, 14.207], [2.918, 5.782, 10.958], [0.034, 7.671, 9.519], [3.237, 8.404, 8.31], [0.652, 2.455, 12.962], [5.342, 9.435, 17.257], [3.155, 1.951, 12.441], [1.81, 9.978, 10.844], [7.57, 10.186, 7.609], [9.856, 0.023, 13.109], [2.565, 8.672, 6.836], [10.237, 9.858, 18.656], [9.697, 3.078, 6.767], [9.694, 1.588, 13.086], [7.879, 8.346, 17.346], [0.995, 6.832, 15.869], [2.15, 1.126, 6.236], [9.974, 0.565, 7.673], [9.91, 5.659, 6.643], [6.497, 2.114, 6.996], [3.116, 4.368, 10.183], [7.138, 0.727, 6.426], [7.845, 1.184, 10.724], [8.919, 4.444, 7.115], [8.658, 4.427, 8.733], [4.135, 9.626, 8.939], [7.353, 3.91, 9.611], [5.412, 9.161, 9.843], [1.694, 2.195, 11.7], [6.092, 4.233, 8.611], [3.608, 6.883, 13.316], [2.488, 2.455, 7.131], [8.942, 10.105, 8.491], [6.124, 3.7, 7.068], [1.508, 7.546, 6.353], [8.492, 1.073, 5.581], [7.263, 4.41, 11.139], [8.778, 0.102, 10.001], [9.906, 6.722, 10.672], [3.309, 4.565, 8.597], [6.03, 0.002, 5.48], [0.724, 1.404, 5.503], [4.389, 3.699, 10.961], [3.57, 3.043, 22.83], [5.32, 4.16, 23.111], [0.073, 5.57, 22.629], [5.314, 5.531, 24.58], [1.888, 1.789, 20.84], [6.738, 1.65, 19.439], [7.046, 5.403, 20.326], [7.073, 1.577, 24.22], [7.071, 0.32, 22.638], [7.085, 10.146, 19.06], [1.819, 0.28, 24.592], [1.851, 3.383, 15.178], [7.068, 8.294, 22.821], [3.823, 9.955, 15.124], [4.881, 6.734, 19.406], [9.248, 7.536, 12.969], [3.539, 0.394, 20.517], [1.973, 3.113, 19.34], [0.253, 5.727, 20.46], [0.271, 0.833, 16.862], [3.558, 5.571, 22.629], [3.258, 8.808, 13.637], [8.824, 4.158, 23.114], [8.817, 5.533, 24.581], [9.841, 6.956, 15.661], [5.133, 1.611, 20.49], [8.826, 0.281, 24.59], [5.321, 0.281, 24.594], [5.318, 9.411, 23.121], [3.64, 5.639, 20.449], [3.567, 0.319, 22.637], [5.927, 5.631, 16.78], [0.073, 3.044, 22.831], [3.564, 6.822, 24.214], [1.821, 4.161, 23.117], [1.509, 8.531, 18.885], [0.072, 0.321, 22.633], [0.066, 8.295, 22.824], [5.324, 2.724, 24.64], [1.813, 7.974, 24.644], [1.609, 9.718, 20.802], [8.877, 4.824, 20.886], [5.357, 4.596, 21.042], [3.572, 1.574, 24.22], [1.876, 4.42, 20.991], [8.988, 9.612, 21.016], [3.559, 4.304, 18.906], [1.823, 2.723, 24.648], [5.318, 7.971, 24.642], [2.062, 6.896, 20.163], [7.087, 6.177, 13.66], [7.065, 6.824, 24.21], [3.155, 1.514, 18.644], [7.063, 5.57, 22.625], [5.446, 8.63, 19.217], [8.818, 9.412, 23.117], [0.072, 1.572, 24.221], [5.067, 9.452, 20.979], [1.521, 5.36, 15.451], [8.633, 8.647, 19.288], [7.074, 3.044, 22.827], [8.814, 7.973, 24.641], [7.212, 7.395, 19.965], [8.663, 1.921, 20.225], [1.816, 9.412, 23.118], [3.566, 8.294, 22.83], [5.675, 1.78, 17.648], [9.494, 10.185, 15.866], [1.817, 5.532, 24.591], [8.822, 2.724, 24.647], [1.954, 9.49, 12.369], [0.066, 6.825, 24.214], [9.082, 3.606, 17.724], [3.011, 4.326, 13.212], [1.762, 10.0, 17.285], [10.192, 7.424, 19.594], [7.698, 6.428, 16.16], [0.456, 1.908, 18.609], [1.431, 7.255, 17.354], [0.408, 4.451, 18.915], [3.491, 9.356, 19.029], [7.623, 3.961, 13.282], [1.738, 1.337, 15.546], [8.554, 1.623, 17.418], [3.682, 0.518, 16.844], [7.509, 8.512, 14.581], [5.065, 3.848, 17.474], [9.425, 4.922, 12.694], [6.947, 3.766, 18.945], [10.366, 0.758, 20.489], [3.494, 3.149, 16.192], [7.223, 10.262, 16.336], [0.183, 3.095, 16.33], [10.147, 8.95, 14.353], [8.571, 5.608, 18.017], [1.488, 8.063, 14.819], [6.37, 0.877, 15.132], [1.085, 0.934, 10.908]]}, "structure_after_r2SCAN": {"cell_angstrom": [10.5, 10.5, 30.0], "elements": "O Si O O O Si Si Si Si O O Si O O O O Si O O O O O O Si O Si O O O O O Si O O O O Si O O Si O O Si O Si Si O O O Si Si Si Si O Si Si O Si O O O Si Si O O O O O O O O O O Hf O O O Hf Hf Hf O O O Hf O O O O Hf Hf Hf Hf O Hf Hf O O O O O Hf Hf O O O Hf Hf Hf O O O O O O O Hf O O O O O O O Hf O O Hf Hf Hf O O Hf O O O O Hf O O O O O O Hf Pa O O O Pa O O O O Pa O O Pa O In O O Pa O Pa O In O O O O", "tags": "10011101111111000001100011010111011110101011100001010001110100000111000122221112212121111111212211222121222122221112111221121212211122112211221211111111111111111111111111", "positions_angstrom": [[4.749, 9.525, 12.468], [4.524, 10.298, 6.016], [1.972, 4.996, 6.562], [3.164, 10.428, 9.946], [1.807, 3.585, 10.633], [4.136, 3.395, 12.494], [3.104, 3.962, 7.132], [10.122, 6.447, 12.227], [5.9, 9.514, 11.384], [1.036, 8.89, 10.053], [7.006, 8.382, 11.82], [2.71, 6.053, 12.531], [5.531, 3.419, 13.272], [7.344, 2.312, 9.636], [4.598, 0.019, 7.654], [3.506, 0.895, 5.352], [0.924, 6.164, 7.027], [7.426, 4.479, 6.409], [9.435, 8.549, 8.726], [8.308, 4.906, 15.914], [6.622, 0.476, 11.409], [1.912, 10.171, 6.957], [0.801, 6.593, 8.596], [9.848, 1.529, 6.36], [1.139, 6.365, 12.724], [7.663, 7.849, 13.18], [3.828, 8.836, 5.792], [8.664, 2.179, 11.764], [4.62, 3.964, 6.465], [8.742, 2.636, 14.157], [2.948, 5.934, 10.919], [0.074, 7.719, 9.508], [3.237, 8.404, 8.31], [0.557, 2.624, 12.854], [5.452, 10.108, 17.203], [3.104, 2.122, 12.436], [1.805, 10.106, 10.775], [7.57, 10.186, 7.609], [9.784, 0.239, 13.089], [2.565, 8.672, 6.836], [10.357, 10.557, 18.584], [9.697, 3.078, 6.767], [9.623, 1.804, 13.06], [7.855, 8.932, 17.331], [1.102, 7.334, 15.922], [2.15, 1.126, 6.236], [9.974, 0.565, 7.673], [9.91, 5.659, 6.643], [6.497, 2.114, 6.996], [3.098, 4.49, 10.178], [7.138, 0.727, 6.426], [7.845, 1.244, 10.709], [8.919, 4.444, 7.115], [8.658, 4.427, 8.733], [4.135, 9.626, 8.939], [7.35, 3.937, 9.595], [5.402, 9.176, 9.855], [1.645, 2.331, 11.666], [6.092, 4.233, 8.611], [3.612, 7.099, 13.292], [2.488, 2.455, 7.131], [8.942, 10.105, 8.491], [6.124, 3.7, 7.068], [1.508, 7.546, 6.353], [8.492, 1.073, 5.581], [7.251, 4.51, 11.107], [8.782, 0.158, 9.992], [9.962, 6.793, 10.679], [3.309, 4.565, 8.597], [6.03, 0.002, 5.48], [0.724, 1.404, 5.503], [4.373, 3.823, 10.948], [3.712, 3.855, 22.7], [5.462, 4.972, 22.982], [0.216, 6.382, 22.5], [5.456, 6.343, 24.451], [2.002, 2.534, 20.712], [6.859, 2.322, 19.566], [7.234, 6.145, 20.177], [7.215, 2.389, 24.091], [7.213, 1.132, 22.509], [7.271, 10.868, 18.908], [1.961, 1.092, 24.463], [2.004, 3.927, 15.213], [7.21, 9.106, 22.692], [3.706, 10.161, 15.146], [4.998, 7.456, 19.245], [9.328, 7.698, 12.956], [3.652, 1.14, 20.365], [2.126, 3.796, 19.18], [0.417, 6.441, 20.357], [0.335, 1.433, 16.767], [3.701, 6.383, 22.5], [3.226, 9.034, 13.627], [8.966, 4.97, 22.985], [8.959, 6.345, 24.452], [9.934, 7.416, 15.829], [5.175, 2.434, 20.454], [8.968, 1.093, 24.461], [5.463, 1.093, 24.465], [5.46, 10.223, 22.992], [3.793, 6.344, 20.319], [3.709, 1.131, 22.508], [5.931, 6.128, 16.655], [0.215, 3.856, 22.702], [3.706, 7.634, 24.085], [1.963, 4.973, 22.988], [1.662, 9.217, 18.811], [0.214, 1.133, 22.504], [0.209, 9.107, 22.695], [5.466, 3.536, 24.511], [1.955, 8.786, 24.515], [1.75, 10.463, 20.685], [9.039, 5.542, 20.791], [5.522, 5.384, 20.908], [3.714, 2.386, 24.091], [2.025, 5.145, 20.838], [9.099, 10.389, 20.877], [3.699, 4.995, 18.788], [1.965, 3.535, 24.518], [5.46, 8.783, 24.513], [2.204, 7.618, 20.095], [7.158, 6.367, 13.66], [7.208, 7.636, 24.081], [3.281, 2.178, 18.506], [7.205, 6.382, 22.496], [5.579, 9.326, 19.133], [8.961, 10.224, 22.988], [0.215, 2.384, 24.092], [5.245, 10.271, 20.836], [1.68, 5.877, 15.534], [8.757, 9.304, 19.193], [7.217, 3.856, 22.698], [8.956, 8.785, 24.512], [7.314, 8.17, 19.987], [8.858, 2.719, 20.052], [1.958, 10.224, 22.988], [3.708, 9.106, 22.701], [5.948, 2.331, 17.692], [9.538, 10.727, 15.846], [1.959, 6.344, 24.462], [8.964, 3.536, 24.518], [1.964, 9.676, 12.304], [0.209, 7.637, 24.085], [9.241, 4.2, 17.797], [3.048, 4.529, 13.204], [1.847, 10.634, 17.22], [10.332, 8.128, 19.5], [7.729, 6.972, 16.27], [0.556, 2.594, 18.517], [1.63, 7.87, 17.335], [0.528, 5.166, 18.77], [3.62, 10.041, 18.93], [7.581, 4.222, 13.221], [1.89, 1.879, 15.455], [8.711, 2.213, 17.282], [3.76, 1.033, 16.63], [7.676, 8.775, 14.508], [5.219, 4.352, 17.484], [9.403, 5.084, 12.696], [7.047, 4.33, 18.928], [10.526, 1.454, 20.364], [3.654, 3.657, 16.182], [7.266, 11.114, 16.515], [0.302, 3.626, 16.29], [9.983, 9.256, 14.466], [8.423, 6.289, 18.19], [1.442, 8.451, 14.734], [5.941, 1.309, 15.295], [1.103, 1.076, 10.812]]}, "run_times": ["melt and quench of 2 cells with the learned potential PET-MAD, 64 runs (170 atoms): 4,447 to 6,312 s each on 4 vCPUs (AMD EPYC).", "r²SCAN relaxation, 128 runs (170 atoms): 335 to 3,341 s each on 16 vCPUs (AMD EPYC, Intel Xeon).", "HSE06 single point, 4 runs (170 atoms): 583 to 734 s each on 16 vCPUs (AMD EPYC)."]}